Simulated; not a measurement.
{"formula": "RbMnHP3O10", "space_group": "C2/c", "property": "orbital make-up of the electronic states", "method": {"name": "r²SCAN+U (U = 1.7 eV on Mn), with Löwdin's projections of the states", "program": "our DFT code", "known_error": "In our tests on eleven compounds of Cr to Ni, VASP's U, which acts on other orbitals than our DFT code's, gave the d states 1 to 9 points more of the valence edge, in one made the lowest empty state another band's, and moved the d states' centre up by up to 0.4 eV and the anion's p down by up to 0.6 in the five where those were compared, while another choice of orbitals often changes a share by 10 to 60% of itself."}, "notes": ["Our DFT code projects the states on free atoms' orbitals, made orthogonal by Löwdin's method, and our own script averages over energy, so counts and shares are approximate.", "A shell's centre is the mean energy of the middle 80% of its filled states, over all its element's atoms, and its marks are the means around their 10% and 90% points. Its count includes its share of the bonds, so a formally empty shell has one too.", "Energies are from the valence-band top, and states are counted down to −12 eV, or −17 for Rb 4p. A shell may have gaps between its marks, so its centre is a mean and needn't be a level. Weight in a distant band can pull a mark far out, and the centre too.", "The U lowers the filled states of the shell that it acts on and raises the empty ones, so these figures depend on its size.", "The shares of the highest filled and the lowest empty state are means over any states that are degenerate with them. Those within 0.3 eV can differ, since a flatter band nearby can outweigh that state.", "The rest of the states lies in shells that aren't named, such as most elements' outer s, or in no orbital, as between the atoms. Most metals' empty p shells aren't projected on, so their neighbours' counts and shares take in part of that weight.", "These states are calculated without spin–orbit coupling, which would split Rb 4p.", "The remaining notes are on the crystal's structure and ground state.", "In our tests on oxides, the gap in r²SCAN with a U missed measured ones by 0.5 eV on average, and was about as often too wide as too narrow.", "r²SCAN+U can choose the wrong magnetic order, or give one to a crystal that really has none."], "caution": "Some of these results are doubtful; see the notes after them.", "structure": {"cell": {"a": 12.243, "b": 8.357, "c": 9.127, "beta": 109.05}, "sites": [["Rb", "4e", 0, 0.0572, 0.25], ["Mn", "4c", 0.25, 0.25, 0], ["H", "4d", 0.25, 0.25, 0.5], ["P", "4e", 0, 0.6292, 0.25], ["P", "8f", 0.2067, 0.4368, 0.2942], ["O", "8f", 0.066, 0.2801, 0.892], ["O", "8f", 0.0839, 0.488, 0.6984], ["O", "8f", 0.179, 0.2995, 0.3855], ["O", "8f", 0.2168, 0.0662, 0.1047], ["O", "8f", 0.2383, 0.1122, 0.8247]], "relaxed_in": "r²SCAN+U (U = 1.7 eV on Mn)", "starting_structure": "a calculated one from the Materials Project"}, "values": {"filled_shells": {"Rb 4p": {"electrons_per_atom": 6.0, "centre_eV": -9.07, "lower_mark_eV": -9.1, "upper_mark_eV": -9.0}, "Mn 3d": {"electrons_per_atom": 4.8, "centre_eV": -3.71, "lower_mark_eV": -6.5, "upper_mark_eV": -1.0}, "H 1s": {"electrons_per_atom": 0.4, "centre_eV": -8.54, "lower_mark_eV": -10.6, "upper_mark_eV": -6.0}, "P 3p": {"electrons_per_atom": 1.1, "centre_eV": -6.33, "lower_mark_eV": -10.3, "upper_mark_eV": -2.9}, "O 2p": {"electrons_per_atom": 5.0, "centre_eV": -3.8, "lower_mark_eV": -7.9, "upper_mark_eV": -1.4}}, "shares_within_0.3_eV_of_the_valence_band_top_percent": {"O 2p": 51, "Mn 3d": 42, "P 3p": 1, "the rest": 6}, "shares_within_0.3_eV_of_the_conduction_band_bottom_percent": {"Mn 3d": 64, "O 2p": 22, "P 3p": 3, "the rest": 11}, "shares_of_the_highest_filled_state_percent": {"O 2p": 52, "Mn 3d": 41, "P 3p": 2, "the rest": 5}, "shares_of_the_lowest_empty_state_percent": {"Mn 3d": 67, "O 2p": 17, "P 3p": 3, "the rest": 12}, "other_spins_edge_below_the_valence_band_top_eV": 0.96, "other_spins_edge_above_the_conduction_band_bottom_eV": 2.61, "top_and_bottom_have_opposite_spins": false}, "ground_state": {"method": "r²SCAN+U", "program": "our DFT code", "energy_above_hull_meV_per_atom": 0, "magnetic_order": "ferromagnetic", "kind_of_order_is_decided_in_this_method": false}, "notes_on_the_results": {"notes": ["What a shell has below the lowest energy that is counted, as in the 2s bands of N, O and F, is left out, so its count can be short. That limit may run through a band here, so the marks and centres of H 1s and P 3p may depend on it.", "The highest energy at which Rb 4p holds most of the states is −8.98 eV, with no empty range between that and the next filled states.", "The remaining notes are on the crystal's structure and ground state.", "The magnetic order is undecided, since the lowest states are too close to rank with confidence.", "The electrons with a U may settle in several states, and this is the lowest that a search found in this cell."]}, "run_times": {"this_property": ["Our DFT code, r²SCAN+U single point with density of states (32 atoms, 100 k-points, 448-point k-mesh for the density of states, spin-polarised): 3.0 min on 16 vCPUs (AMD EPYC)."]}}